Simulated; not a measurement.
{"property": "hyperfine couplings of a paramagnetic defect, as ESR and ENDOR would see them", "host": "zinc-blende InP", "formula": "InP", "defect": "P on a site of In", "symbol": "P_In", "charge": 1, "spin_S": "1/2", "method": "Every coupling is calculated by DFT, and not measured, in the plane-wave PAW program VASP 6.6.1 (a patched build), with the tensors as in Szász, Hornos, Marsman and Gali (Phys. Rev. B 88, 075202). Each is under its method's name: the screened hybrid HSE06; DD-PBE0, an unscreened hybrid with a share of 1/ε∞ = 0.103 of exact exchange (with ε∞ from r²SCAN in our DFT code); the meta-GGA r²SCAN; or the GGA PBEsol. With less exact exchange a trapped carrier tends to spread further. The cell has 216 sites, on r²SCAN's lattice from our DFT code, with one mean-value k-point, a cutoff of 280 eV and the PAW files In and P_GW. The starting structure and the spin came from an earlier search over sites, shapes and spins, in r²SCAN and HSE06 in our DFT code. HSE06 relaxed it at that spin, aiming at forces under 0.05 eV/Å. Each method was then made self-consistent at that one structure and spin, from HSE06's orbitals. To show the one k-point's error, which is probably smaller in the hybrids, PBEsol was also run on a 2×2×2 Monkhorst–Pack mesh. It leaves out the frozen core's polarisation at In and P. No quadrupole coupling is given for In, as the field gradient there depends too much on the PAW file or on spin–orbit coupling. The calculation is scalar-relativistic, with no spin–orbit coupling, and so has no g shift and no orbital term. It has no vibrations either. Nuclear spins, moments and abundances are from EasySpin's table, after Stone (IAEA INDC(NDS)-0658 and 0650).", "lab_check": "For nuclei other than transition-metal guests' own, the method passed its check against 73 measured couplings of 45 centres: HSE06's median error in a coupling's size was 7%, with 65 within 30%. DD-PBE0's was 7%, r²SCAN's 10% and PBEsol's 19%. HSE06's median error in 16 measured quadrupole couplings' sizes was 8%, and 58 of 71 centres had the point group of their source's model. Signs weren't checked, and many of the measured values were read from abstracts or from others' tables. Another 8 measured centres have no finished calculation. This centre was among the measured ones, and HSE06's error in size was -15% for the coupling of P that it puts at 2339 MHz. Its source's model has the point group Td, so this structure isn't quite the measured one.", "known_error": "In tests in HSE06 on a few centres, the largest coupling of the atom with the most spin changed by up to 7% in a cell twice as large (5 centres, in SiC, AlN, Si₃N₄ and HfO₂), by up to 3% with a higher cutoff and finer grids (9 centres), and by under 1% when relaxed further (10). In the first two of those tests, weaker couplings changed by up to 11% and 6%. All of those were at the Γ point. For five more centres in smaller cells of InGaZnO₄, In₂O₃ and ZnO, three of them at a mean-value point, the higher cutoff and finer grids changed none by over 4%. In narrower gaps the spin reaches further, and the errors are larger: for Se⁺ in Si, in PBEsol, 512 sites on a mesh changed the nearest Si's coupling by about 20%, and a weaker one by over a factor of two. Each PAW file was tested on a few small radicals or free ions, against all-electron X2C in PySCF in the same functional, with the coupling's operator by our own code. Each isotope below has VASP's error in a for the worst test with s-like spin, and for the worst with pure p or d spin, whose a comes from polarisation alone, where there was such a test. Those errors are percentages of the all-electron HSE06 value, and a positive one lies on the side away from zero. With p or d spin, much of r²SCAN's and PBEsol's difference from HSE06 in a is this error in the core's treatment, so b and the atoms' spins compare the functionals more fairly. The field gradients weren't tested in that way. Quadrupole couplings of B, Zn, Ga, Ge and In may be somewhat off. Searching 61 defects again, with three times the random moves, found a lower state at 7 of their 183 stable charges (4%).", "definitions": "Couplings are for H = S·A·I, with the state's whole spin S, and include the sign of the isotope's magnetic moment. The isotropic part a is the contact term. The axial part b is half of the dipolar principal value of largest size, so an axial tensor has a + 2b along its axis and a − b across it. At g = 2, 28.0 MHz splits a line by 1 mT. Vzz is the electric field gradient's principal value of largest size, and η is |Vxx − Vyy|/|Vzz|. In the methods other than HSE06, b and Vzz are from the principal values whose axes lie nearest to HSE06's. An atom's spin is the net spin, in electrons, of all the space that is nearer to it than to any other atom, so a vacancy's is shared among its neighbours. The parts by angular momentum are those within its PAW sphere, which misses much of a diffuse orbital and can take in some of a neighbour's. Places are in Å from the defect's middle. They and the axes are in the Cartesian frame of the primitive cell below. A small v is a vacancy.", "structure_in_HSE06": {"in_words": "One P lies on a 4-fold site of In, with 4 P at 2.28 to 2.61 Å.", "atoms_as_element_x_y_z_spin": ["P 0.00 0.00 0.00 0.15", "P -1.31 1.31 -1.31 0.07", "P -1.33 -1.32 1.30 0.07", "P 1.30 -1.31 -1.33 0.07", "P 1.50 1.52 1.50 0.37"]}, "spin_on_all_atoms_by_element": {"HSE06": {"In": 0.14, "P": 0.86}, "DD-PBE0": {"In": 0.15, "P": 0.85}, "r²SCAN": {"In": 0.12, "P": 0.88}, "PBEsol": {"In": 0.17, "P": 0.83}, "PBEsol on the mesh": {"In": 0.16, "P": 0.84}}, "isotopes": {"³¹P": {"I": "1/2", "γ/2π_MHz/T": 17.251, "natural_abundance_percent": 100.0, "tests_on_radicals": {"with s-like spin": {"all_electron_a_in_HSE06_MHz": 1159, "VASP's_error_percent": {"HSE06": 2, "r²SCAN": -4, "PBEsol": 3}}, "with pure p spin": {"all_electron_a_in_HSE06_MHz": 131, "VASP's_error_percent": {"HSE06": 14, "r²SCAN": -21, "PBEsol": 31}}, "VASP's_error_in_b_in_HSE06_percent": -1}}, "¹¹⁵In": {"I": "9/2", "γ/2π_MHz/T": 9.386, "Q_barn": 0.77, "natural_abundance_percent": 95.71, "tests_on_radicals": {"with s-like spin": {"all_electron_a_in_HSE06_MHz": 3007, "VASP's_error_percent": {"HSE06": -1, "r²SCAN": 1, "PBEsol": 4}}, "with pure p spin": {"all_electron_a_in_HSE06_MHz": -489, "VASP's_error_percent": {"HSE06": 8, "r²SCAN": 53, "PBEsol": 2}}, "VASP's_error_in_b_in_HSE06_percent": 2}}}, "about_the_shells": "No symmetry was imposed on the runs. The approximate point group has those of the crystal's operations that keep the nearby atoms within 0.07 Å (0.2 Å in a flexible network, if its bonds match), and the main spins and their couplings within 15%, in HSE06 or on a mesh if one was run. Spins and tensors are averaged over it, since the supercell and its k-point often have less symmetry than the defect. Where they split like nuclei by more than that, the group found is too low. A shell is the nuclei of one element that lie about as far from the defect's middle and whose principal values match within about 5% of the largest, by symmetry or by chance. Its values are their mean, and its place, neighbours and axis are those of one of them. Only the defect's own atoms, those with the most spin and the most strongly coupled are given, and none that lies nearly as close to the defect's image in the next cell. The values are for one frozen structure, whose spin can be gathered on fewer atoms than ESR finds. A real centre that hops or tunnels between like distortions shows their average, and one on another of the host's sites may differ.", "approximate_point_group": "C3v", "shells": [{"nucleus": "³¹P", "count": 1, "role": "the defect's own", "place_Å": "0.00 0.00 0.00", "from_the_nearest_atom_with_the_most_spin_Å": 2.61, "neighbours": "4 P at 2.28 to 2.61 Å", "spin_on_each_atom": {"HSE06": 0.154, "DD-PBE0": 0.149, "r²SCAN": 0.158, "PBEsol": 0.145, "PBEsol on the mesh": 0.145}, "spin_in_its_sphere_in_HSE06": {"s": 0.104, "p": 0.037, "d": 0.001}, "isotropic_a_MHz": {"HSE06": 2339, "DD-PBE0": 2282, "r²SCAN": 2375, "PBEsol": 2164, "PBEsol on the mesh": 2213}, "axial_b_MHz": {"HSE06": 25.2, "DD-PBE0": 21.5, "r²SCAN": 21.9, "PBEsol": 18.6, "PBEsol on the mesh": 18.0}, "principal_values_in_HSE06_MHz": [2389, 2314, 2314], "axis_of_b_in_HSE06": "0.58 0.58 0.58"}, {"nucleus": "³¹P", "count": 1, "role": "the one with the most spin in HSE06", "place_Å": "1.50 1.52 1.50", "neighbours": "3 In at 2.56 to 2.57 Å and 1 P at 2.61 Å", "spin_on_each_atom": {"HSE06": 0.366, "DD-PBE0": 0.331, "r²SCAN": 0.35, "PBEsol": 0.282, "PBEsol on the mesh": 0.284}, "spin_in_its_sphere_in_HSE06": {"s": 0.038, "p": 0.176, "d": 0.002}, "isotropic_a_MHz": {"HSE06": 767, "DD-PBE0": 662, "r²SCAN": 743, "PBEsol": 584, "PBEsol on the mesh": 569}, "axial_b_MHz": {"HSE06": 109, "DD-PBE0": 98.9, "r²SCAN": 101, "PBEsol": 83.4, "PBEsol on the mesh": 84.7}, "principal_values_in_HSE06_MHz": [984, 658, 658], "axis_of_b_in_HSE06": "0.58 0.58 0.58"}, {"nucleus": "³¹P", "count": 3, "place_Å": "-1.31 1.31 -1.31", "from_the_nearest_atom_with_the_most_spin_Å": 3.98, "neighbours": "1 P at 2.28 Å and 3 In at 2.62 to 2.66 Å", "spin_on_each_atom": {"HSE06": 0.07, "DD-PBE0": 0.073, "r²SCAN": 0.075, "PBEsol": 0.074, "PBEsol on the mesh": 0.076}, "spin_in_its_sphere_in_HSE06": {"s": 0.004, "p": 0.028, "d": 0.002}, "isotropic_a_MHz": {"HSE06": 84.7, "DD-PBE0": 95.6, "r²SCAN": 101, "PBEsol": 107, "PBEsol on the mesh": 109}, "axial_b_MHz": {"HSE06": 19.5, "DD-PBE0": 20.3, "r²SCAN": 19.7, "PBEsol": 19.7, "PBEsol on the mesh": 20.3}, "principal_values_in_HSE06_MHz": [124, 66.9, 63.6], "axis_of_b_in_HSE06": "0.62 -0.49 0.62"}, {"nucleus": "¹¹⁵In", "count": 3, "place_Å": "-2.92 -2.91 -0.03", "from_the_nearest_atom_with_the_most_spin_Å": 6.44, "neighbours": "4 P at 2.54 to 2.61 Å", "spin_on_each_atom": {"HSE06": 0.015, "DD-PBE0": 0.015, "r²SCAN": 0.014, "PBEsol": 0.016, "PBEsol on the mesh": 0.015}, "spin_in_its_sphere_in_HSE06": {"s": 0.004, "p": 0.006, "d": 0.003}, "isotropic_a_MHz": {"HSE06": 98.2, "DD-PBE0": 99.2, "r²SCAN": 99.8, "PBEsol": 99.1, "PBEsol on the mesh": 90.9}, "axial_b_MHz": {"HSE06": 5.31, "DD-PBE0": 5.18, "r²SCAN": 5.09, "PBEsol": 4.93, "PBEsol on the mesh": 4.82}, "principal_values_in_HSE06_MHz": [109, 93.9, 91.8], "axis_of_b_in_HSE06": "0.40 0.40 0.82"}, {"nucleus": "¹¹⁵In", "count": 3, "place_Å": "5.96 5.97 0.05", "from_the_nearest_atom_with_the_most_spin_Å": 6.46, "neighbours": "4 P at 2.56 Å", "spin_on_each_atom": {"HSE06": 0.006, "DD-PBE0": 0.006, "r²SCAN": 0.006, "PBEsol": 0.006, "PBEsol on the mesh": 0.006}, "spin_in_its_sphere_in_HSE06": {"s": 0.002, "p": 0.004, "d": 0.001}, "isotropic_a_MHz": {"HSE06": 42.0, "DD-PBE0": 45.6, "r²SCAN": 44.6, "PBEsol": 53.7, "PBEsol on the mesh": 45.5}, "axial_b_MHz": {"HSE06": 2.4, "DD-PBE0": 2.37, "r²SCAN": 2.43, "PBEsol": 2.32, "PBEsol on the mesh": 2.22}, "principal_values_in_HSE06_MHz": [46.8, 39.8, 39.5], "axis_of_b_in_HSE06": "-0.46 -0.46 0.76"}, {"nucleus": "¹¹⁵In", "count": 3, "place_Å": "-5.85 -5.84 0.04", "from_the_nearest_atom_with_the_most_spin_Å": 10.51, "neighbours": "4 P at 2.56 to 2.57 Å", "spin_on_each_atom": {"HSE06": 0.003, "DD-PBE0": 0.003, "r²SCAN": 0.003, "PBEsol": 0.004, "PBEsol on the mesh": 0.004}, "spin_in_its_sphere_in_HSE06": {"p": 0.002}, "isotropic_a_MHz": {"HSE06": 23.3, "DD-PBE0": 27.8, "r²SCAN": 27.5, "PBEsol": 36.1, "PBEsol on the mesh": 29.5}, "axial_b_MHz": {"HSE06": 0.96, "DD-PBE0": 1.04, "r²SCAN": 1.09, "PBEsol": 1.12, "PBEsol on the mesh": 1.12}, "principal_values_in_HSE06_MHz": [25.2, 22.4, 22.2], "axis_of_b_in_HSE06": "0.41 0.41 0.82"}, {"nucleus": "¹¹⁵In", "count": 6, "place_Å": "2.94 0.10 -2.86", "from_the_nearest_atom_with_the_most_spin_Å": 4.8, "neighbours": "4 P at 2.54 to 2.65 Å", "spin_on_each_atom": {"HSE06": 0.001, "DD-PBE0": 0.001, "r²SCAN": 0.0, "PBEsol": 0.002, "PBEsol on the mesh": 0.002}, "spin_in_its_sphere_in_HSE06": {"s": -0.001, "p": -0.002, "d": 0.001}, "isotropic_a_MHz": {"HSE06": -13.4, "DD-PBE0": -11.9, "r²SCAN": -14.0, "PBEsol": -8.89, "PBEsol on the mesh": -9.26}, "axial_b_MHz": {"HSE06": -0.88, "DD-PBE0": -0.82, "r²SCAN": -1.13, "PBEsol": -0.72, "PBEsol on the mesh": -0.76}, "principal_values_in_HSE06_MHz": [-15.2, -13.0, -12.2], "axis_of_b_in_HSE06": "-0.50 -0.60 0.63"}, {"nucleus": "¹¹⁵In", "count": 3, "caution": "Some of these results are doubtful; see the notes after them.", "place_Å": "3.00 0.09 3.00", "from_the_nearest_atom_with_the_most_spin_Å": 2.57, "neighbours": "4 P at 2.55 to 2.57 Å", "spin_on_each_atom": {"HSE06": 0.018, "DD-PBE0": 0.018, "r²SCAN": 0.014, "PBEsol": 0.017, "PBEsol on the mesh": 0.017}, "spin_in_its_sphere_in_HSE06": {"p": 0.004, "d": 0.007}, "isotropic_a_MHz": {"HSE06": -5.08, "DD-PBE0": 5.88, "r²SCAN": -8.65, "PBEsol": 17.7, "PBEsol on the mesh": 9.72}, "axial_b_MHz": {"HSE06": 5.44, "DD-PBE0": 5.08, "r²SCAN": 4.34, "PBEsol": 4.61, "PBEsol on the mesh": 4.46}, "principal_values_in_HSE06_MHz": [-12.3, -8.7, 5.79], "axis_of_b_in_HSE06": "-0.25 0.93 -0.25", "notes_on_the_results": {"caution": ["Between the one k-point and the mesh, PBEsol differs by over a third in this shell's largest hyperfine coupling, so every method is rough there."]}}], "agreement_between_methods": {"about": "Each is against HSE06. The overlap is 1 − Σ|s − s′|/Σ(|s| + |s′|) over all atoms, and is 1 where their spins are the same. The counts and the mean are over the shells above that have a principal value of 5 MHz or more in HSE06, and the mean is of the changes' sizes, in the principal value whose axis lies nearest to that of HSE06's largest.", "DD-PBE0": {"overlap_of_the_atoms'_spins": 0.96, "shells_with_the_same_sign_of_a": "7 of 8", "same_strongest_shell": true, "mean_change_in_the_largest_principal_value_percent": 20}, "r²SCAN": {"overlap_of_the_atoms'_spins": 0.96, "shells_with_the_same_sign_of_a": "8 of 8", "same_strongest_shell": true, "mean_change_in_the_largest_principal_value_percent": 9}, "PBEsol": {"overlap_of_the_atoms'_spins": 0.91, "shells_with_the_same_sign_of_a": "7 of 8", "same_strongest_shell": true, "mean_change_in_the_largest_principal_value_percent": 45}}, "host_crystal": {"space_group": "F-43m", "primitive_cell_Å": ["2.9534 -2.9534 0.0000", "-2.9534 0.0000 -2.9533", "2.9534 2.9534 0.0000"], "supercell_matrix": [[-3, -6, -3], [-3, 0, 3], [-3, 0, -3]], "nearest_image_Å": 17.7}, "run_times": ["a rough start in PBEsol or PBEsol+U, an HSE06 relaxation, and the couplings in HSE06 and then in the three other methods, and in PBEsol on a mesh, in VASP (216 atoms): 7,290 s on 32 vCPUs (AMD EPYC)."]}